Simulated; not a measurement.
{"formula": "CdInPS", "space_group": "R3m", "property": "point defect", "of": {"defect": "O on P's site"}, "method": {"name": "HSE06 supercell at one k-point, with the atoms held where r²SCAN+rVV10 left them after a search in PBEsol, and corrected for its size", "program": "VASP 6.6.1, with our DFT code for the band gap and the permittivities, and pydefect 0.10.1 for the correction"}, "notes": ["Charges from +1 to −1 were calculated, in a supercell of 48 atoms whose images lie 11.0 Å apart. There, at one mean-value k-point, away from Γ, VASP relaxed eleven defect structures with PBEsol, and then, with r²SCAN+rVV10, the best at each charge that the defect held. A relaxation stops, often at its first step in the second functional, once it is predicted to gain under 4 meV more in the first or 8 meV in the second, and that gain is counted. One that runs out of steps may have up to 50 meV left. The size correction (after Kumagai and Oba) uses a static permittivity of 10.6 to 10.8 by axis.", "Only the nearest neighbours are listed, so longer bonds may be left out.", "The remaining notes are on the crystal's structure and ground state.", "The gap in r²SCAN+rVV10 is typically 20 to 30% too narrow, by our tests."], "structure": {"cell": {"a": 4.148, "c": 20.371}, "sites": [["Cd", "3a", 0, 0, 0], ["In", "3a", 0, 0, 0.4966], ["P", "3a", 0, 0, 0.1242], ["S", "3a", 0, 0, 0.6208]], "relaxed_in": "r²SCAN+rVV10", "starting_structure": "a calculated one, made by putting other elements into a structure from the Materials Project or the Crystallography Open Database and relaxing it with the learned potential PET-OMat"}, "values": {"host_band_gap_eV": 1.58, "stable_charges": [1, 0], "transition_levels": [{"charges": "+1/0", "above_valence_band_eV": 1.49, "below_conduction_band_eV": 0.09}]}, "ground_state": {"method": "r²SCAN+rVV10", "program": "our DFT code", "energy_above_hull_meV_per_atom": 12, "magnetic_order": "none"}, "notes_on_the_results": {"notes": ["VASP then ran HSE06 on three of the defect's structures and on the perfect cell, with the atoms held. Those are the states that were stable in r²SCAN or might become so, and the hybrid hasn't tested any other charge. The valence-band top is the perfect cell's highest level, moved by r²SCAN's step from its k-point to the true top, and the gap of 1.6 eV is HSE06's by our DFT code.", "As the Fermi level rises through the gap, the defect's charge goes from +1 to 0. (+1/0) lies 1.49 eV above the valence-band top and 0.09 eV below the conduction-band bottom. No negative state was found to be stable in the gap (though the crossing (0/−1) lies only 0.37 eV inside the conduction band).", "Counting from the valence-band top, the study from r²SCAN+rVV10's energies, in the same gap, has (+1/0) at 1.37 eV.", "At a charge of +1, it has 3 In at 2.28 Å and 1 Cd at 2.44 Å, where P had 3 In at 2.52 Å and 1 Cd at 2.53 Å. At a charge of 0, with one unpaired electron and 51% of the atoms' spin on three In, one Cd and two P, it has 3 In at 2.25 Å and 1 Cd at 2.38 Å, where P had 3 In at 2.52 Å and 1 Cd at 2.53 Å.", "At a charge of −1 the extra electrons spread widely from each of the search's usual starting structures that settled in PBEsol, whose conduction band lies too low. So four distorted starting structures were relaxed again at a k-point where that band lies 0.53 eV higher. The lowest structure that kept those electrons localised was relaxed in r²SCAN+rVV10 at the usual k-point, and kept them there too."], "on_the_method": {"known_error": "Twenty donors' levels were 0.13 eV from measured ones on average, but the eight deeper than 0.1 eV were 0.3 off and the worst 1.2."}}, "run_times": {"this_property": ["Our DFT code, r²SCAN single point, 2 runs (4 atoms): 5 s (108 k-points) and 9 s (392 k-points) on 4 vCPUs (AMD EPYC).", "Our DFT code, r²SCAN single point with band energies, 2 runs (4 atoms, 108 k-points): 5 s (bands at 3 k-points) and 8 s (bands at 68 k-points) on 4 vCPUs (AMD EPYC).", "Our DFT code, HSE06 single point (4 atoms, 196 k-points): 12 s on 16 vCPUs (AMD EPYC).", "Our DFT code, r²SCAN single point with band energies (4 atoms, 196 k-points, bands at 4 k-points): 5 s on 4 vCPUs (AMD EPYC 9R45).", "Our DFT code, r²SCAN DFPT Γ-point phonons, permittivity and Born charges with their ground state (4 atoms, 256 k-points, 864-point k-mesh for the density and further k-points of its own for the field's response): 62 s on 4 vCPUs (Intel Xeon 6975P-C).", "pydefect, finite-size charge corrections, 13 runs: 2 to 5 s each on 4 vCPUs (AMD EPYC), summing to 33 s.", "Its runs, timed or not, include those on the perfect crystal, and the semilocal search for the defect's structures."]}}